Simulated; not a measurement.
{"formula": "Ag3InTiTe4", "space_group": "P-43m", "property": "lattice thermal conductivity", "of": {"temperature_K": 300}, "method": {"name": "harmonic phonons by finite displacements in r²SCAN+rVV10", "program": "Our DFT code for the forces and phonopy 4.13 for the interpolation, with our own scripts for the force constants and sums", "known_error": "In our tests of r²SCAN, 11 of 136 crystals with a measured structure had an imaginary mode, and in 7 crystals whose lowest mode was at 20i to 73i cm⁻¹, VASP's lay within 9 cm⁻¹ of it."}, "notes": ["The values leave out spin–orbit coupling.", "The remaining notes are on the crystal's structure and ground state.", "r²SCAN+rVV10 puts Cu's and Ag's filled d levels too high, so such a compound's gap is typically 0.6 to 1.1 eV too narrow, and can close.", "With spin–orbit coupling a gap in r²SCAN+rVV10 is usually too narrow, so it needn't be nearer the real one than the gap without."], "values": {"conductivity_W_per_m_K": null}, "structure": {"cell": {"a": 6.628}, "sites": [["Ag", "3c", 0, 0.5, 0.5], ["In", "1a", 0, 0, 0], ["Ti", "1b", 0.5, 0.5, 0.5], ["Te", "4e", 0.2698, 0.2698, 0.2698]], "relaxed_in": "r²SCAN+rVV10", "starting_structure": "a calculated one from the Open Quantum Materials Database"}, "ground_state": {"method": "r²SCAN+rVV10", "program": "our DFT code", "energy_above_hull_meV_per_atom": 150, "magnetic_order": "none"}, "notes_on_the_results": {"notes": ["No conductivity was calculated, since the Boltzmann equation needs every phonon to be real.", "There are imaginary modes at 1 of the 4 wavevectors that were calculated. The lowest calculated mode is 17i cm⁻¹ at X. It has 50% of its kinetic energy on Te, 32% on Ag and 13% on In, and moves the atoms mostly across the wavevector. Ag moves furthest. So the crystal would probably distort at 0 K, unless zero-point motion prevents it. Heat can make such a structure stable, which harmonic phonons can't show."]}, "run_times": {"this_property": ["Our DFT code, r²SCAN+rVV10 single point (9 atoms, 128 k-points): 19 s on 4 vCPUs (Intel Xeon).", "Our DFT code, r²SCAN+rVV10 single point, 15 runs: from 14 s (9 atoms, 128 k-points) to 36 s (18 atoms, 64 k-points) on 16 vCPUs, summing to 6.8 min.", "Our DFT code, r²SCAN DFPT permittivity and Born charges with their ground state (9 atoms, 5×5×5 k-mesh, further k-points of its own for the field's response): 18 s on 16 vCPUs (AMD EPYC).", "phonopy, phonon spectrum and thermal properties from given force constants (9 atoms): 2 s on 4 vCPUs (Intel Xeon).", "phonopy, phonon density of states from given force constants (9 atoms): 3 s on 4 vCPUs (Intel Xeon).", "Together these used 1.9 vCPU-hours."]}}